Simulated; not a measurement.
{"series": "Guests put into the same voids of amorphous W₃₆Si₁₄N₅₀, in which only the guest changes", "guest": "Ag", "host": "amorphous W₃₆Si₁₄N₅₀", "what": "One extra Ag atom, put in turn into each cell's roomiest void and the roomiest that lies 4.5 Å or more from that, and the lowest way that was found out of the place in which it comes to rest. That can be the site of a host atom, which it has pushed away. These are single hops, often uphill or with neighbours moving too, and not a path across the film.", "method": "Plane-wave PAW DFT in our DFT code, in neutral cells at the host's own lattice, with a Gaussian smearing of 0.1 eV and no vibrational terms. r²SCAN relaxed the atoms to about 0.025 eV/Å, and ran climbing-image elastic bands to 0.06, at the one k-point (¼, ¼, ¼) and without the program's default test that a top has only one unstable direction. Its energies are single points with a search for lower electronic states, on a shifted 2×2×2 mesh, with a smooth cutoff centred on 510 eV, and are extrapolated to no smearing. PBEsol and RPBE have the same structures, scaled to the host's volume in that functional, with no relaxation or search of their own, so a very low barrier can come out negative. They start from r²SCAN's state, or for a foreign guest from V to Ni afresh, with a moment on it.", "search": "The learned potential PET-MAD-S 1.6 let the guest fall, up to six times, to any lower state that it found within 2 Å or behind a barrier under 0.3 eV. It then pulled it in up to 16 directions until it rested in a well 2 Å or more away, and relaxed up to six of those paths. r²SCAN ran up to four of the lowest. From r²SCAN's start, another learned potential then made bands to up to 32 points around the guest, and r²SCAN ran up to three of the lowest. Where r²SCAN met a lower start, both searches proposed again from there, for up to six rounds in all. r²SCAN's lowest band from the last start that moves the guest 1.8 Å or more is given, with any that ends in a well preferred.", "definitions": "The solution energy is the cell's with the guest, less the host's and that of an atom of the guest's element. Where the host relaxed to a lower state once the guest was taken out, that state is the reference (host_settled_by_eV). The barrier is the path's top over its start, and the top over the element is the sum of those two. Any settling of the glass along the path counts in its top and end. Where the guest's resting place includes the chief moves of a still lower state, which the same cell reached once a guest was taken out in another run, that one is the reference (host_settled_in_another_run_by_eV). An element's reference is its crystal, relaxed in each functional: face-centred cubic Ag. A rate is (kT/h) exp(−barrier/kT), with that prefactor assumed, for a guest that is already at the start. It ignores the hop back, and so is no rate of diffusion. Neighbours lie within 0.45 Å of the sum of the two covalent radii. Charges and volumes are Bader's, and are null where the program warned of unstable basins at or beside the guest, and for Be, whose charges proved erratic. Moments are Hirshfeld's, and in a host that is otherwise no magnet a small one on the cell alone may be an artefact. atoms_near lists those within 3.6 Å of the guest, by their x, y and z from it in Å. band is at the one k-point, and gives each image's distance of the guest from its start in Å, and its energy in eV. Of the other bands, an unfinished one was usually stopped as too high, so its top is no saddle, and one to no well ends under 0.05 eV below its top. band's_warnings are the program's own codes. estimated_change_at_a_relaxed_volume_eV comes from the pressures and the bulk modulus, and isn't included in any value.", "lab_check": "This missed its check. It rests on three loose measurements of Cu's activation energy, with a mark of 25% on average. The last probably includes the energy of solution, and our mean top over the element is 58% under it. We found no value that we could use for amorphous Ta–N, Ta–Si–N, Ti–Si–N, W–N or a carbide. In 32 scored cases in metallic glasses the same barrier was on average 53% off, and too low in all. So these single hops' barriers and rates shouldn't be taken for those of long-range diffusion. No solution energy was checked.", "known_errors": "Sites differ, so in nitrides and carbides a case's mean solution energy has a standard error of about 0.24 eV (34% of its typical size), and its mean barrier one of 0.23 eV (18%). In other hosts those are 0.16 eV (26%) and 0.18 eV (16%). A missed path leaves a barrier too high, and a missed site leaves a solution energy too high and usually its barrier too low. A settling of the glass that no run exposed counts as binding, and leaves a solution energy too low. The later rounds of the search lowered the first round's top by over 0.1 eV in 161 of 791 voids. In 5% of hops the motion across the top is chiefly the host's, so the barrier of the guest's own step may differ. In 15 cases, a search twice as hard from another seed moved 90 solution energies by a mean of 0.24 eV (31% of their mean size): 22 down and 14 up by over 0.1 eV, and at worst by 2.0. It moved 88 barriers by a mean of 0.29 eV (22% of their mean size): 22 down and 24 up by over 0.1 eV, and at worst by 2.5. It moved those 15 cases' mean barriers by a mean of 0.16 eV (12% of their mean size). Going from the one k-point to the mesh moved 1309 barriers of voids and vacancies by a mean of 0.05 eV (5% of their mean size), and a 3×3×3 mesh then moved 16 voids' barriers by a mean of 0.02 eV (1% of their mean size). VASP's r²SCAN, on the same structures, differed from 23 barriers by a mean of 0.005 eV (0.5% of their mean size). The test of a top's order left 13 voids' barriers unchanged, 12 of them in metallic glasses. Three more, in trial cells of nitrides, gave no comparison, as the repeat found a lower start. No larger cell was tried.", "the_host": {"cells": "3 periodic cells with no surface, chosen from four or five for a low energy and no strong Bragg peak, though so small a cell can be partly ordered or demixed. Learned potentials quenched them from the melt (NEP89, under 1 GPa, at about 100 K/ps; PET-MAD-S 1.6 at about 200 K/ps), with springs to keep hot anions from pairing. The learned PET-MAD-S 1.6 annealed each briefly and kept whichever of 410 or more local disturbances, swaps of unlike atoms among them, lowered it, and r²SCAN relaxed it to about zero stress. Such a glass can still settle further, and a deposited film can be more porous, less pure or crystalline.", "atoms_in_a_cell": {"N": 56, "Si": 16, "W": 40}, "in_r²SCAN_without_spin": {"density_g_cm3": 10.64, "one_cell's_rough_bulk_modulus_GPa": 210, "states_at_the_Fermi_level_per_eV_and_atom": 0.23}}, "over_the_voids": {"solution_energy_eV": {"count": 6, "mean": {"PBEsol": 0.98, "RPBE": 1.33}, "r²SCAN's_range": [0.15, 1.71], "r²SCAN's_standard_error": 0.27, "methods'_agreement_beyond_0.05_eV": {"on_each_member's_sign": {"agree": 6, "disagree": 0}, "on_each_pair's_order": {"agree": 12, "disagree": 1, "too_close_to_tell": 2}}}, "barrier_eV": {"count": 5, "mean": {"r²SCAN": 1.21, "PBEsol": 1.08, "RPBE": 1.03}, "r²SCAN's_range": [0.43, 1.64], "r²SCAN's_standard_error": 0.21, "methods'_agreement_beyond_0.05_eV": {"on_each_member's_sign": {"agree": 5, "disagree": 0}, "on_each_pair's_order": {"agree": 7, "disagree": 1, "too_close_to_tell": 2}}}, "top_over_the_element_eV": {"count": 5, "mean": {"r²SCAN": 2.35, "PBEsol": 2.14, "RPBE": 2.44}, "r²SCAN's_range": [1.28, 3.27], "r²SCAN's_standard_error": 0.36, "methods'_agreement_beyond_0.05_eV": {"on_each_member's_sign": {"agree": 5, "disagree": 0}, "on_each_pair's_order": {"agree": 10, "disagree": 0}}}}, "voids": [{"cell": 1, "solution_energy_eV": {"r²SCAN": 0.65, "PBEsol": 0.71, "RPBE": 1.01}, "barrier_eV": {"r²SCAN": 1.41, "PBEsol": 1.09, "RPBE": 1.11}, "top_over_the_element_eV": {"r²SCAN": 2.05, "PBEsol": 1.8, "RPBE": 2.12}, "end_over_start_eV": {"r²SCAN": 0.61, "PBEsol": 0.26, "RPBE": 0.43}, "log10_of_the_hop's_rate_per_s": {"100 °C": {"r²SCAN": -6.1, "PBEsol": -1.8, "RPBE": -2.1, "spread": 4.3}, "400 °C": {"r²SCAN": 2.6, "PBEsol": 5.0, "RPBE": 4.9, "spread": 2.4}}, "in_r²SCAN": {"start's_distance_from_the_void_Å": 1.8, "at_the_start": {"neighbours": {"N": {"count": 2, "shortest_Å": 2.1, "mean_Å": 2.12}, "W": {"count": 2, "shortest_Å": 3.03, "mean_Å": 3.19}}, "charge_e": 0.57, "volume_Å³": 22.1, "moment_μB": 0.0, "atoms_near": "N 0.00 -1.99 -0.68; N 0.27 1.97 0.78; N -0.32 1.22 -2.36; W -0.05 2.80 -1.17; Si 1.24 -2.28 -1.79; N -2.09 2.23 -0.82; N -0.46 0.45 3.15; W -1.33 -3.07 0.05; N -3.36 -0.12 0.70; N -1.49 -2.52 1.93; N 1.35 -1.12 -3.08"}, "host_atoms_displaced_over_1_Å_at_the_start": {}, "rise_in_the_cell's_pressure_on_insertion_GPa": 0.24, "estimated_change_at_a_relaxed_volume_eV": {"solution_energy": 0.0, "barrier": -0.05}, "at_the_top": {"neighbours": {"N": {"count": 1, "shortest_Å": 2.11, "mean_Å": 2.11}, "Si": {"count": 2, "shortest_Å": 2.58, "mean_Å": 2.7}, "W": {"count": 3, "shortest_Å": 2.51, "mean_Å": 2.71}}, "charge_e": 0.09, "volume_Å³": 19.7, "moment_μB": 0.0, "cell's_moment_μB": 0.5, "atoms_near": "N 1.83 -0.71 -0.75; W -2.14 1.30 0.20; Si 2.50 0.46 0.45; N -2.56 -0.28 -0.96; W -1.29 -0.68 -2.33; N 1.68 1.00 1.97; Si 1.12 -2.23 -1.31; N -1.80 0.60 2.12; W -0.15 1.90 2.16; N -0.68 2.78 0.27; N -0.63 -2.54 -1.75; N 1.67 -1.57 2.46; N 0.86 -3.35 0.01; N 2.77 2.07 0.01; W 2.31 -0.09 -2.70"}, "moving_most_across_the_top": "the guest", "at_the_end": {"neighbours": {"N": {"count": 3, "shortest_Å": 2.29, "mean_Å": 2.34}, "Si": {"count": 2, "shortest_Å": 2.88, "mean_Å": 2.92}, "W": {"count": 5, "shortest_Å": 2.71, "mean_Å": 2.94}}, "charge_e": 0.18, "volume_Å³": 16.3, "moment_μB": 0.0, "cell's_moment_μB": 0.2}, "jump_Å": 4.39, "neighbours_left_behind": 3, "other_atoms_that_moved_over_1_Å": [], "band": [[0.0, 0.0], [0.7, 0.22], [1.1, 0.49], [1.7, 0.81], [2.3, 1.2], [2.9, 1.4], [3.4, 1.34], [4.0, 0.94], [4.4, 0.66]], "other_bands'_tops_eV": ["1.40", "2.03 (to no well)", "1.75 (unfinished)", "1.75 (unfinished)"], "moved_with_spin": false, "rise_in_the_cell's_pressure_from_start_to_top_GPa": 1.46}}, {"cell": 1, "solution_energy_eV": {"r²SCAN": 1.64, "PBEsol": 1.45, "RPBE": 1.86}, "barrier_eV": {"r²SCAN": 1.64, "PBEsol": 1.51, "RPBE": 1.4}, "top_over_the_element_eV": {"r²SCAN": 3.27, "PBEsol": 2.96, "RPBE": 3.26}, "end_over_start_eV": {"r²SCAN": 0.24, "PBEsol": 0.16, "RPBE": 0.14}, "log10_of_the_hop's_rate_per_s": {"100 °C": {"r²SCAN": -9.2, "PBEsol": -7.4, "RPBE": -6.0, "spread": 3.2}, "400 °C": {"r²SCAN": 0.9, "PBEsol": 1.9, "RPBE": 2.7, "spread": 1.8}}, "in_r²SCAN": {"start's_distance_from_the_void_Å": 0.6, "at_the_start": {"neighbours": {"N": {"count": 4, "shortest_Å": 2.19, "mean_Å": 2.34}, "Si": {"count": 1, "shortest_Å": 2.86, "mean_Å": 2.86}, "W": {"count": 2, "shortest_Å": 2.78, "mean_Å": 2.99}}, "charge_e": 0.51, "volume_Å³": 16.5, "moment_μB": 0.0}, "host_atoms_displaced_over_1_Å_at_the_start": {}, "rise_in_the_cell's_pressure_on_insertion_GPa": 1.21, "estimated_change_at_a_relaxed_volume_eV": {"solution_energy": -0.03, "barrier": -0.05}, "at_the_top": {"neighbours": {"N": {"count": 3, "shortest_Å": 2.04, "mean_Å": 2.24}, "Si": {"count": 2, "shortest_Å": 2.25, "mean_Å": 2.57}, "W": {"count": 2, "shortest_Å": 2.74, "mean_Å": 2.88}}, "charge_e": 0.31, "volume_Å³": 16.9, "moment_μB": 0.0}, "moving_most_across_the_top": "the guest", "at_the_end": {"neighbours": {"N": {"count": 3, "shortest_Å": 2.13, "mean_Å": 2.35}, "Si": {"count": 2, "shortest_Å": 2.25, "mean_Å": 2.53}, "W": {"count": 5, "shortest_Å": 2.69, "mean_Å": 3.0}}, "charge_e": -0.2, "volume_Å³": 16.8, "moment_μB": 0.0}, "jump_Å": 3.8, "neighbours_left_behind": 7, "other_atoms_that_moved_over_1_Å": [], "band": [[0.0, 0.0], [0.6, 0.26], [1.1, 0.56], [1.7, 0.78], [2.4, 0.93], [2.7, 1.27], [3.0, 1.68], [3.5, 0.65], [3.8, 0.28]], "other_bands'_tops_eV": ["1.69", "2.73 (unfinished)", "3.00 (unfinished)", "3.03 (unfinished)"], "moved_with_spin": false, "rise_in_the_cell's_pressure_from_start_to_top_GPa": 0.87}}, {"cell": 2, "solution_energy_eV": {"r²SCAN": 0.15, "PBEsol": 0.07, "RPBE": 0.41}, "barrier_eV": {"r²SCAN": 1.13, "PBEsol": 1.17, "RPBE": 1.16}, "top_over_the_element_eV": {"r²SCAN": 1.28, "PBEsol": 1.24, "RPBE": 1.57}, "end_over_start_eV": {"r²SCAN": 1.01, "PBEsol": 0.98, "RPBE": 0.99}, "log10_of_the_hop's_rate_per_s": {"100 °C": {"r²SCAN": -2.4, "PBEsol": -2.9, "RPBE": -2.7, "spread": 0.5}, "400 °C": {"r²SCAN": 4.7, "PBEsol": 4.4, "RPBE": 4.5, "spread": 0.3}}, "host_settled_by_eV": {"r²SCAN": 0.11}, "in_r²SCAN": {"start's_distance_from_the_void_Å": 0.7, "at_the_start": {"neighbours": {"N": {"count": 1, "shortest_Å": 2.16, "mean_Å": 2.16}, "W": {"count": 4, "shortest_Å": 2.72, "mean_Å": 2.95}}, "charge_e": 0.14, "volume_Å³": 18.9, "moment_μB": 0.0, "atoms_near": "N -0.82 1.97 -0.35; W -0.13 -2.43 1.22; N 1.16 -0.47 -2.47; N -2.13 -1.49 1.06; N 0.48 -0.85 2.68; W 2.24 -0.75 1.61; W 2.05 1.93 0.71; N 0.16 -2.83 -0.77; Si -2.50 1.68 -0.55; Si 0.17 2.75 -1.53; N 0.69 2.32 2.11; Si 1.24 -2.21 -2.02; N 1.88 2.33 -1.34; N 3.26 0.26 0.31; W -1.92 -2.60 -0.70; N -2.97 0.43 -1.62; N -2.97 1.38 1.10; N -1.52 -1.89 -2.59"}, "host_atoms_displaced_over_1_Å_at_the_start": {}, "rise_in_the_cell's_pressure_on_insertion_GPa": 0.85, "estimated_change_at_a_relaxed_volume_eV": {"solution_energy": -0.03, "barrier": -0.02}, "at_the_top": {"neighbours": {"N": {"count": 4, "shortest_Å": 2.25, "mean_Å": 2.36}, "Si": {"count": 2, "shortest_Å": 2.7, "mean_Å": 2.83}, "W": {"count": 7, "shortest_Å": 2.74, "mean_Å": 3.22}}, "charge_e": 0.45, "volume_Å³": 16.7, "moment_μB": 0.0, "atoms_near": "N 1.33 -1.57 0.91; N -2.12 0.66 -0.66; N 0.11 1.23 -2.02; N 1.74 1.78 0.44; N -1.25 -2.20 -0.68; Si -2.51 -0.99 -0.15; W 1.83 0.33 2.01; Si -1.57 0.96 -2.30; W 0.53 2.98 -0.75; W -1.91 2.60 0.27; W 0.78 -3.13 -0.46; W 0.37 2.65 1.97; Si 0.61 -2.33 2.36; N 0.55 -0.76 3.26; W 3.18 -1.23 0.10; W 3.03 1.27 -1.02; N -1.12 -2.54 2.11"}, "moving_most_across_the_top": "the guest", "at_the_end": {"neighbours": {"N": {"count": 3, "shortest_Å": 2.21, "mean_Å": 2.4}, "Si": {"count": 1, "shortest_Å": 2.61, "mean_Å": 2.61}, "W": {"count": 4, "shortest_Å": 2.63, "mean_Å": 2.86}}, "charge_e": 0.29, "volume_Å³": 16.0, "moment_μB": 0.0}, "jump_Å": 2.78, "neighbours_left_behind": 5, "other_atoms_that_moved_over_1_Å": [], "band": [[0.0, 0.0], [0.5, 0.17], [1.0, 0.63], [1.5, 0.94], [2.1, 1.14], [2.2, 1.12], [2.8, 1.01]], "other_bands'_tops_eV": ["1.14", "3.65 (to no well)", "3.55 (unfinished)", "3.59 (unfinished)"], "moved_with_spin": false, "rise_in_the_cell's_pressure_from_start_to_top_GPa": 0.37}}, {"cell": 2, "solution_energy_eV": {"PBEsol": 1.55, "RPBE": 1.77}, "barrier_eV": {"PBEsol": 1.17, "RPBE": 1.18}, "top_over_the_element_eV": {"PBEsol": 2.72, "RPBE": 2.94}, "end_over_start_eV": {"r²SCAN": 1.27, "PBEsol": 0.99, "RPBE": 1.17}, "log10_of_the_hop's_rate_per_s": {"100 °C": {"r²SCAN": -6.4, "PBEsol": -2.9, "RPBE": -3.0, "spread": 3.5}, "400 °C": {"r²SCAN": 2.5, "PBEsol": 4.4, "RPBE": 4.3, "spread": 1.9}}, "host_settled_in_another_run_by_eV": {"r²SCAN": 0.11}, "in_r²SCAN": {"start's_distance_from_the_void_Å": 1.5, "at_the_start": {"neighbours": {"N": {"count": 4, "shortest_Å": 2.39, "mean_Å": 2.49}, "Si": {"count": 1, "shortest_Å": 2.51, "mean_Å": 2.51}, "W": {"count": 6, "shortest_Å": 2.73, "mean_Å": 3.12}}, "charge_e": 0.26, "volume_Å³": 16.3, "moment_μB": 0.0, "atoms_near": "N 2.17 0.14 -0.99; N 0.05 -1.51 -1.91; Si -0.45 2.47 -0.03; N -2.13 0.40 -1.35; N -2.04 -0.86 1.31; W -0.26 -1.07 2.50; W 2.24 1.84 -0.09; N -0.13 1.09 2.72; W 2.00 -1.78 -1.39; Si 2.19 -1.03 1.91; W -2.12 -1.31 -2.02; N -1.95 -2.67 -0.63; W -3.30 0.68 0.54; W -1.79 1.91 2.29; N -0.40 -3.06 1.71; Si -0.62 -3.54 0.06"}, "host_atoms_displaced_over_1_Å_at_the_start": {"N": 1}, "rise_in_the_cell's_pressure_on_insertion_GPa": 2.4, "estimated_change_at_a_relaxed_volume_eV": {"solution_energy": -0.15, "barrier": -0.01}, "at_the_top": {"neighbours": {"N": {"count": 2, "shortest_Å": 2.01, "mean_Å": 2.02}, "Si": {"count": 2, "shortest_Å": 2.83, "mean_Å": 2.92}, "W": {"count": 4, "shortest_Å": 2.83, "mean_Å": 3.04}}, "charge_e": 0.47, "volume_Å³": 17.2, "moment_μB": 0.0, "atoms_near": "N 0.14 1.49 -1.35; N -0.59 -1.50 1.24; N -2.06 0.94 1.47; Si 1.77 1.40 -1.70; W -0.76 2.32 1.43; W -0.01 -2.83 0.13; N 2.66 -0.03 -1.23; Si 1.56 1.32 2.20; N 0.60 -1.30 -2.67; W -1.22 -0.34 2.85; N -1.68 -2.39 -1.10; Si -0.89 1.96 -2.55; W 2.22 -1.96 -1.59; N 2.07 -2.66 0.33"}, "moving_most_across_the_top": "the guest", "at_the_end": {"neighbours": {"N": {"count": 5, "shortest_Å": 2.29, "mean_Å": 2.4}, "W": {"count": 6, "shortest_Å": 2.74, "mean_Å": 2.9}}, "charge_e": 0.35, "volume_Å³": 14.5, "moment_μB": 0.0}, "jump_Å": 4.6, "neighbours_left_behind": 8, "other_atoms_that_moved_over_1_Å": ["N 1.4"], "band": [[0.0, 0.0], [0.5, 0.26], [0.8, 0.35], [1.2, 0.64], [1.6, 0.71], [2.3, 1.09], [3.2, 1.38], [4.3, 1.16], [4.5, 0.98], [4.5, 1.15], [4.6, 1.24]], "band's_warnings": ["neb_end_point"], "other_bands'_tops_eV": ["1.83 (unfinished)", "1.86 (unfinished)", "1.98 (unfinished)", "4.04 (unfinished)", "3.09 (unfinished)"], "moved_with_spin": false, "rise_in_the_cell's_pressure_from_start_to_top_GPa": 0.13}}, {"cell": 3, "no_barrier": "The search confirmed no path to another well. That sets no bound on its barrier.", "solution_energy_eV": {"PBEsol": 0.58, "RPBE": 0.99}, "in_r²SCAN": {"start's_distance_from_the_void_Å": 0.3, "at_the_start": {"neighbours": {"N": {"count": 3, "shortest_Å": 2.25, "mean_Å": 2.31}, "Si": {"count": 1, "shortest_Å": 2.87, "mean_Å": 2.87}, "W": {"count": 5, "shortest_Å": 2.95, "mean_Å": 3.28}}, "charge_e": 0.55, "volume_Å³": 17.1, "moment_μB": 0.0, "atoms_near": "N -1.84 -0.06 1.30; N 2.19 -0.37 0.43; N -1.56 0.18 -1.86; N -0.33 2.65 -0.67; Si 2.53 1.30 0.34; W -0.04 -2.88 0.60; N -0.41 -2.61 -1.33; N 0.19 -1.94 2.40; N 1.62 2.37 1.33; W -3.12 -0.93 0.14; N 2.35 2.09 -1.18; W -0.38 2.99 1.52; W -1.12 1.94 -2.56; W -1.31 0.95 3.00; W 3.00 -1.61 -0.92; N -2.15 -2.69 0.81; N 2.09 -1.28 -2.55; W -2.02 -1.74 -2.34; N 0.76 1.00 -3.34; W 2.32 -2.14 1.72"}, "host_atoms_displaced_over_1_Å_at_the_start": {}, "rise_in_the_cell's_pressure_on_insertion_GPa": 0.43, "estimated_change_at_a_relaxed_volume_eV": {"solution_energy": 0.0}}}, {"cell": 3, "solution_energy_eV": {"r²SCAN": 1.71, "PBEsol": 1.53, "RPBE": 1.95}, "barrier_eV": {"r²SCAN": 0.43, "PBEsol": 0.45, "RPBE": 0.34}, "top_over_the_element_eV": {"r²SCAN": 2.14, "PBEsol": 1.98, "RPBE": 2.29}, "end_over_start_eV": {"r²SCAN": 0.34, "PBEsol": 0.21, "RPBE": 0.07}, "log10_of_the_hop's_rate_per_s": {"100 °C": {"r²SCAN": 7.0, "PBEsol": 6.8, "RPBE": 8.3, "spread": 1.5}, "400 °C": {"r²SCAN": 9.9, "PBEsol": 9.8, "RPBE": 10.6, "spread": 0.8}}, "host_settled_by_eV": {"r²SCAN": 0.08}, "in_r²SCAN": {"start's_distance_from_the_void_Å": 0.7, "at_the_start": {"neighbours": {"N": {"count": 4, "shortest_Å": 2.31, "mean_Å": 2.37}, "Si": {"count": 2, "shortest_Å": 2.82, "mean_Å": 2.91}, "W": {"count": 3, "shortest_Å": 2.9, "mean_Å": 2.97}}, "charge_e": 0.46, "volume_Å³": 16.2, "moment_μB": 0.0}, "host_atoms_displaced_over_1_Å_at_the_start": {}, "rise_in_the_cell's_pressure_on_insertion_GPa": 0.97, "estimated_change_at_a_relaxed_volume_eV": {"solution_energy": -0.02, "barrier": -0.03}, "at_the_top": {"neighbours": {"N": {"count": 3, "shortest_Å": 2.23, "mean_Å": 2.36}, "Si": {"count": 3, "shortest_Å": 2.74, "mean_Å": 2.89}, "W": {"count": 4, "shortest_Å": 2.73, "mean_Å": 3.0}}, "charge_e": 0.48, "volume_Å³": 15.6, "moment_μB": 0.0, "cell's_moment_μB": 0.4}, "moving_most_across_the_top": "the guest", "at_the_end": {"neighbours": {"N": {"count": 3, "shortest_Å": 2.29, "mean_Å": 2.42}, "Si": {"count": 2, "shortest_Å": 2.73, "mean_Å": 2.79}, "W": {"count": 6, "shortest_Å": 2.69, "mean_Å": 2.9}}, "charge_e": 0.16, "volume_Å³": 16.0, "moment_μB": 0.0}, "jump_Å": 2.58, "neighbours_left_behind": 7, "other_atoms_that_moved_over_1_Å": [], "band": [[0.0, 0.0], [0.5, 0.12], [0.9, 0.27], [1.6, 0.43], [1.8, 0.46], [2.5, 0.24], [2.6, 0.23]], "other_bands'_tops_eV": ["0.46", "0.46", "2.85 (unfinished)", "3.96 (unfinished)"], "moved_with_spin": false, "rise_in_the_cell's_pressure_from_start_to_top_GPa": 0.59}}], "run_times": ["a search for paths on the learned potential PET-MAD-S 1.6 (113 atoms): 2,058 s on 16 vCPUs (Intel Xeon).", "r²SCAN relaxations and elastic bands in our DFT code, for a guest in a void, 6 runs (113 atoms): 305 to 2,476 s each on 16 vCPUs (AMD EPYC 9755, Intel Xeon 6975P-C).", "searches for saddles and their ends with a learned potential, and not DFT, 7 runs (113 atoms): 23 to 242 s each on one shared H100.", "r²SCAN relaxations and elastic bands in our DFT code, for a guest in a void, 10 runs (113 atoms): 20 to 126 s each on one H100.", "searches for lower electronic states, and single points in r²SCAN, PBEsol and RPBE, in our DFT code, 9 runs (112 to 113 atoms): 28 to 106 s each on one H100.", "a search for paths on the learned potential PET-MAD-S 1.6, 4 runs (113 atoms): 1,250 to 2,223 s each on 4 vCPUs (AMD EPYC, Intel Xeon).", "r²SCAN relaxation of an element's crystal in our DFT code (1 atoms): 8 s on 8 vCPUs (AMD EPYC).", "PBEsol relaxation of an element's crystal in our DFT code (1 atoms): 6 s on 8 vCPUs (AMD EPYC).", "RPBE relaxation of an element's crystal in our DFT code (1 atoms): 7 s on 8 vCPUs (AMD EPYC).", "searches for lower electronic states, and single points in r²SCAN, PBEsol and RPBE, in our DFT code, 2 runs (112 atoms): 36 to 47 s each on one H200."]}